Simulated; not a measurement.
{"material": "amorphous Hf₄₈Nb₂₂La₂₀Ti₁₀ oxide", "nominal_atomic_percent": {"Hf": 15.95, "La": 6.64, "Nb": 7.31, "O": 66.78, "Ti": 3.32}, "how_its_cells_were_made": "The learned potential PET-MAD-S 1.6 cooled 6 melts of about 100 atoms (starting temperature 3900 to 4500 K) at 87 to 99 K/ps, with its pressure corrected to DFT's, to 45% of their starting temperature, and then to 300 K in a few ps. VASP, in r²SCAN+rVV10 without spin, then relaxed each glass's atoms and volume at 0 K. Springs kept the hot anions from pairing. So fast a quench leaves more disorder than a real glass has, and the composition may really crystallise or unmix.", "cell": "Number 1 of 6. One cell's values scatter about the glass's.", "atoms_in_the_cell": {"Hf": 16, "La": 7, "Nb": 7, "O": 66, "Ti": 3}, "structure": {"method": "A learned potential's quench, last relaxed in r²SCAN+rVV10 by our DFT code.", "cubic_cell_side_angstrom": 10.88, "positions_angstrom": {"Hf": [[2.32, 5.44, 3.8], [7.98, 9.71, 10.67], [7.34, 6.02, 10.7], [0.27, 3.4, 5.77], [4.39, 6.72, 1.72], [9.86, 6.35, 5.7], [3.69, 3.05, 5.26], [2.06, 1.11, 10.81], [10.02, 0.53, 8.1], [7.52, 2.47, 0.01], [7.42, 8.05, 3.26], [2.46, 1.27, 7.72], [4.35, 2.7, 1.95], [5.04, 0.06, 9.78], [4.6, 3.72, 9.42], [4.36, 9.86, 1.9]], "La": [[6.64, 1.63, 7.27], [10.09, 7.56, 8.97], [7.94, 4.07, 3.38], [1.63, 8.83, 5.41], [1.46, 1.11, 3.36], [1.74, 4.63, 0.04], [6.45, 8.74, 7.08]], "Nb": [[2.89, 8.79, 8.68], [0.99, 8.73, 0.9], [10.11, 6.51, 2.01], [9.52, 10.85, 5.0], [9.75, 3.84, 8.63], [4.53, 0.03, 4.96], [6.83, 5.11, 7.25]], "O": [[3.51, 5.2, 5.59], [10.59, 7.85, 6.74], [5.72, 10.74, 3.28], [8.34, 1.17, 3.68], [2.63, 7.31, 7.42], [7.79, 7.85, 9.88], [1.73, 3.53, 4.3], [9.38, 9.87, 9.13], [10.11, 8.95, 0.46], [5.5, 6.55, 0.14], [8.6, 0.64, 6.62], [2.82, 0.96, 5.67], [10.59, 1.78, 4.78], [10.32, 4.78, 2.4], [6.2, 5.92, 2.96], [2.51, 5.76, 1.86], [3.16, 10.08, 3.52], [4.74, 8.96, 8.84], [8.36, 9.39, 4.67], [0.01, 3.5, 10.0], [8.68, 2.19, 9.23], [3.04, 10.39, 9.96], [2.22, 3.1, 6.82], [9.54, 4.38, 5.0], [0.1, 10.13, 4.02], [5.3, 1.95, 5.42], [10.63, 5.01, 7.28], [10.57, 2.44, 7.43], [2.96, 2.44, 9.51], [1.48, 8.21, 9.9], [6.41, 4.79, 9.23], [4.02, 0.86, 0.86], [8.28, 6.88, 1.51], [4.39, 0.89, 7.95], [0.07, 6.46, 0.31], [1.3, 10.58, 1.24], [5.28, 6.54, 7.23], [8.05, 6.55, 6.93], [6.27, 7.61, 4.92], [10.84, 10.56, 6.51], [2.11, 2.56, 1.37], [4.94, 3.91, 7.38], [4.31, 4.12, 0.51], [6.18, 10.6, 5.91], [6.38, 2.21, 1.9], [6.45, 4.76, 5.36], [0.91, 0.84, 9.14], [7.96, 9.58, 2.01], [3.22, 5.22, 9.07], [8.03, 3.72, 7.28], [0.86, 6.31, 4.83], [0.65, 7.81, 2.53], [3.72, 1.71, 3.56], [4.03, 9.34, 5.84], [2.16, 9.98, 7.55], [5.98, 10.12, 0.49], [8.94, 5.41, 9.39], [9.02, 6.82, 3.88], [3.76, 6.9, 3.81], [8.28, 0.81, 0.72], [4.2, 4.18, 3.46], [3.19, 8.34, 1.16], [7.83, 4.23, 0.85], [5.54, 8.29, 2.34], [6.87, 10.55, 8.97], [5.83, 2.08, 9.87]], "Ti": [[7.31, 0.44, 2.43], [3.65, 5.76, 7.36], [5.31, 6.11, 4.56]]}}, "density": {"method": "The volume that VASP's r²SCAN+rVV10 gave after the learned potential's quench.", "known_error": "It was 4% from the measured density (root mean square) in 45 oxide glasses and dense films.", "g_per_cm3": 7.32}, "thermal_conductivity": {"method": "Calculated by the harmonic theory of Allen and Feldman, in r²SCAN+rVV10 without spin, by our plane-wave PAW DFT code. That relaxed the cell's atoms again at its volume, to 0.003 eV/Å, and found its force constants by perturbation theory, at 500 eV and Γ. They were interpolated to 4×4×4 wavevectors, with the long-ranged forces of the Born charges. A mode's diffusivity sums its couplings to the others by the heat flux, and we gave that sum's delta function a Gaussian's standard deviation of 1.1 meV, which is four spacings of the lower half of the modes. The modes have Bose–Einstein statistics, and the structure is frozen at every temperature. Anharmonicity, the long free paths of sound waves, any electrons' heat and a film's interfaces are left out.", "known_error": "It usually reads low, and it failed its check on films. For about 55 bulk oxide glasses at room temperature, it gave a median 0.8 of the measured value, and 0.65 to 1.1 for eight in ten. About a quarter of those were measured as diffusivities, which we multiplied by our own heat capacities. For 19 oxide and nitride films the median was 0.8 too, but that range was 0.5 to 1.6, and it predicted the changes between one laboratory's films no better than assuming none. In–Zn and In–Ga–Zn oxides read 0.45 to 0.75, and no oxide of Hf or Zr could be checked. Other temperatures are nearly unchecked, and the cold values can be much lower still, as Si₃N₄'s was at 100 K.", "at_300_k_w_per_m_k": 0.775, "along_x_y_and_z_at_300_k_w_per_m_k": [0.729, 0.743, 0.853], "by_temperature_w_per_m_k": {"100 K": 0.39, "150 K": 0.534, "200 K": 0.642, "250 K": 0.719, "300 K": 0.775, "400 K": 0.845, "500 K": 0.885, "600 K": 0.908}}, "dielectric_response": {"method": "Perturbation theory in r²SCAN+rVV10 by our DFT code, on a shifted 2×2×2 mesh, with the ions' part from the harmonic modes at Γ. One soft mode can dominate that part in a cell.", "known_error": "These weren't themselves checked against measurements. In 356 oxide cells both constants were a median 2% above those of a method in VASP, whose static constant erred by about 25% against measured oxides. That one was 1.6 to 1.8 times too high for five of nine films with much La or Zr, and only 0.4 to 0.6 of the four highest measured constants, those of Nb₂O₅, SrTa₂O₆, LaLuO₃ and a bismuth borate.", "electronic_dielectric_constant": 4.55, "static_dielectric_constant": 26.2, "mean_born_charges_e": {"Hf": 5.1, "La": 4.4, "Nb": 5.73, "O": -2.52, "Ti": 4.61}}, "run_times": ["r²SCAN+rVV10 relaxation, perturbation theory with a field and Allen–Feldman sums in our DFT code (99 atoms): 826 s on 16 vCPUs (AMD EPYC)."]}